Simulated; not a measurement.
{"material": "amorphous Ga₂₄Sb₁₈Se₅₈", "nominal_atomic_percent": {"Ga": 24.0, "Sb": 18.0, "Se": 58.0}, "how_its_cells_were_made": "A learned potential (a NEP) cooled 6 melts of about 100 atoms (starting temperature 1200 K) at 0.7 K/ps, under 0.3 GPa, and another, PET-MAD, annealed them. VASP, in r²SCAN+rVV10 without spin, then relaxed each glass's atoms and volume at 0 K. The melts were cooled under a load, which was chosen to bring six trial glasses near their measured densities. So fast a quench leaves more disorder than a real glass has, and the composition may really crystallise or unmix.", "cell": "Number 3 of 6. One cell's values scatter about the glass's.", "atoms_in_the_cell": {"Ga": 24, "Sb": 18, "Se": 58}, "structure": {"method": "A learned potential's quench, last relaxed in r²SCAN+rVV10 by our DFT code.", "cubic_cell_side_angstrom": 14.203, "positions_angstrom": {"Ga": [[6.99, 9.98, 5.51], [1.86, 9.29, 2.01], [1.09, 3.86, 11.49], [9.59, 5.13, 2.4], [0.77, 6.1, 13.96], [10.26, 9.95, 4.41], [1.45, 1.14, 8.56], [5.85, 7.51, 8.26], [8.56, 2.47, 5.4], [3.45, 9.04, 9.99], [8.21, 12.91, 3.87], [2.87, 3.82, 14.09], [2.67, 13.1, 0.88], [13.39, 9.98, 4.85], [7.83, 6.25, 5.42], [14.1, 8.59, 8.55], [6.75, 9.69, 11.4], [8.15, 7.38, 13.97], [13.48, 12.09, 1.35], [4.78, 11.54, 3.27], [4.9, 7.97, 4.07], [12.06, 6.58, 8.67], [6.27, 5.01, 1.57], [10.17, 3.3, 9.1]], "Sb": [[11.58, 7.93, 1.04], [5.73, 2.77, 9.04], [11.83, 0.33, 4.6], [13.53, 3.6, 6.62], [7.01, 5.09, 11.83], [11.67, 14.16, 9.04], [10.69, 10.96, 10.85], [1.86, 11.87, 8.53], [4.14, 12.01, 11.55], [5.4, 0.11, 6.22], [0.07, 2.16, 1.11], [1.73, 13.58, 4.76], [6.64, 12.24, 0.07], [11.46, 10.77, 0.34], [0.32, 6.58, 4.85], [10.62, 13.06, 13.0], [6.53, 2.54, 13.06], [11.92, 3.4, 14.01]], "Se": [[0.57, 11.05, 3.16], [11.77, 8.97, 8.45], [13.26, 5.07, 12.46], [13.07, 2.6, 4.22], [1.14, 9.96, 10.19], [1.74, 3.4, 9.24], [9.36, 0.91, 3.67], [1.63, 4.65, 5.85], [9.37, 11.23, 2.62], [6.13, 13.47, 2.74], [5.89, 0.2, 8.73], [8.02, 2.79, 10.36], [12.86, 12.44, 10.58], [0.36, 8.41, 0.3], [0.89, 8.86, 6.24], [1.98, 13.76, 10.27], [1.28, 4.58, 1.61], [5.92, 5.78, 3.89], [1.57, 2.0, 13.05], [10.18, 1.99, 7.09], [9.05, 7.5, 2.04], [2.66, 5.6, 12.45], [4.53, 13.88, 13.67], [7.75, 12.17, 6.13], [0.1, 6.4, 9.4], [9.54, 4.69, 4.8], [11.94, 5.0, 1.87], [6.73, 12.21, 11.45], [13.7, 0.24, 7.43], [10.0, 5.62, 9.12], [2.78, 0.48, 2.71], [4.52, 2.57, 11.37], [3.58, 10.84, 1.24], [4.45, 9.32, 12.21], [2.8, 7.44, 3.12], [0.7, 12.87, 13.81], [8.58, 13.93, 0.12], [12.3, 14.1, 2.05], [11.87, 2.16, 10.41], [12.32, 5.93, 6.17], [5.85, 6.67, 14.11], [11.71, 11.34, 5.76], [7.48, 8.89, 9.32], [8.86, 8.5, 5.89], [4.83, 3.06, 0.95], [5.0, 8.89, 6.33], [8.14, 3.55, 1.46], [4.34, 11.07, 8.86], [6.22, 2.53, 5.62], [8.31, 9.63, 13.2], [3.46, 11.68, 5.26], [11.95, 8.3, 3.68], [12.21, 9.51, 12.33], [6.34, 9.67, 3.13], [6.77, 5.53, 7.39], [3.73, 6.9, 9.14], [9.35, 5.8, 12.67], [2.81, 1.23, 6.42]]}}, "density": {"method": "The volume that VASP's r²SCAN+rVV10 gave after the learned potential's quench.", "known_error": "It was about 4% under the measured density in 32 chalcogenide glasses and films.", "g_per_cm3": 4.9}, "thermal_conductivity": {"method": "Calculated by the harmonic theory of Allen and Feldman, in r²SCAN+rVV10 without spin, by our plane-wave PAW DFT code. That relaxed the cell's atoms again at its volume, to 0.003 eV/Å, and found its force constants by perturbation theory, at 420 eV and Γ. They were interpolated to 4×4×4 wavevectors, with the long-ranged forces of the Born charges. A mode's diffusivity sums its couplings to the others by the heat flux, and we gave that sum's delta function a Gaussian's standard deviation of 0.41 meV, which is four spacings of the lower half of the modes. The modes have Bose–Einstein statistics, and the structure is frozen at every temperature. Anharmonicity, the long free paths of sound waves, any electrons' heat and a film's interfaces are left out.", "known_error": "It usually reads low, and it failed its check on changes. For about 35 chalcogenide glasses and films at room temperature, it gave a median of about 0.75 of the measured value, and 0.6 to 1.15 for eight in ten. Most bulk selenides read about 0.7, as did Ge₂Sb₂Te₅, the best-measured film, while one laboratory's films and two Te-rich glasses mostly read high. It followed the changes among bulk Ge–Ga–Se glasses, but among like tellurides it did worse than assuming none. Other temperatures are unchecked, and many such glasses soften or crystallise below 600 K.", "at_300_k_w_per_m_k": 0.177, "along_x_y_and_z_at_300_k_w_per_m_k": [0.184, 0.176, 0.172], "by_temperature_w_per_m_k": {"100 K": 0.155, "150 K": 0.167, "200 K": 0.173, "250 K": 0.176, "300 K": 0.177, "400 K": 0.179, "500 K": 0.18, "600 K": 0.18}}, "dielectric_response": {"method": "Perturbation theory in r²SCAN+rVV10 by our DFT code, on one shifted k-point, with the ions' part from the harmonic modes at Γ. One soft mode can dominate that part in a cell.", "known_error": "These weren't checked against measurements, and defect levels in a quenched cell's gap can inflate them. In 99 chalcogenide cells the electronic constant was a median 6% above that of a method in VASP, and the static one 9%.", "electronic_dielectric_constant": 8.29, "static_dielectric_constant": 16.7, "mean_born_charges_e": {"Ga": 2.55, "Sb": 2.64, "Se": -1.87}}, "run_times": ["r²SCAN+rVV10 relaxation, perturbation theory with a field and Allen–Feldman sums in our DFT code (100 atoms): 4,317 s on 16 vCPUs (AMD EPYC)."]}